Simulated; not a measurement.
{"formula": "Sr2Au3", "space_group": "Cmcm", "property": "optical response and colour of a metal", "method": {"name": "r²SCAN", "program": "dft", "known_error": "In our tests on 21 metals, its reflectance near 633 nm missed the measured one by 4 percentage points in the median, but by 19 to 28 in copper, TiN and AuAl₂, and in an earlier test by 38 in VN."}, "notes": ["The spectrum is that of independent particles, without local fields or spin–orbit coupling. The free electrons' damping isn't calculated, but taken as 0.1 eV. The transitions between bands are smeared by 0.1 eV, and their lifetimes, which would smooth peaks and dips, are left out.", "A reflectance is a flat surface's at normal incidence, and the colour is that of its mirror reflection in daylight. They and ε are means over polarisations. The film is free-standing and has that mean ε, and the sunlight is AM1.5G. The sphere is far smaller than the wavelength, and a value for a range is a mean over photon energy.", "r²SCAN puts the filled d bands of Au too high, so any transitions from them begin too low, in a true metal by some tenths of an eV.", "The lowest plasmon is taken as the first energy at which ε₁ rises through zero with an ε₂ under 2, or under 5 if that zero is sharp. The strongest peak of energy loss can lie far higher."], "structure": {"cell": {"a": 4.102, "b": 28.784, "c": 4.636}, "sites": [["Sr", "4c", 0, 0.0703, 0.25], ["Sr", "4c", 0, 0.7962, 0.25], ["Au", "4c", 0, 0.3803, 0.25], ["Au", "4c", 0, 0.4751, 0.25], ["Au", "4c", 0, 0.679, 0.25]], "relaxed_in": "r²SCAN", "starting_structure": "a calculated one from the Alexandria database"}, "values": {"unscreened_plasma_energy_of_free_electrons_eV": 3.99, "least_unscreened_plasma_energy_over_polarisations_eV": 3.54, "polarisation_of_plasmon_and_onset": "along c", "lowest_plasmon_eV": 7.65, "interband_onset_eV": null, "reflectance_percent": {"450 nm": 40, "550 nm": 45, "633 nm": 46, "650 nm": 46}, "permittivity_at_633_nm": {"ε1": -4.0, "ε2": 11}, "interband_ε2": {"0.5 eV": 44, "0.75 eV": 19, "1 eV": 12, "1.25 eV": 13, "1.5 eV": 15, "2 eV": 11, "3 eV": 8.1, "5 eV": 4.4}, "plasmonic_quality_−ε1/ε2_at_633_nm": 0.35, "colour_CIELAB": {"L*": 73, "a*": 1, "b*": 6, "C*": 6}, "sunlight_absorbed_by_an_opaque_piece_percent": 47, "daylight_through_a_10_nm_film_percent": 46, "width_of_hyperbolic_range_eV": 0.0, "absorption_of_a_small_sphere_in_water_um2_per_um3": {"400 to 700 nm": 26, "700 to 1350 nm": 12}, "mean_interband_ε2_from_800_to_2500_nm": 18}, "ground_state": {"method": "r²SCAN", "program": "dft", "energy_above_hull_meV_per_atom": 10, "magnetic_order": "none"}, "notes_on_the_results": {"notes": ["The free electrons' plasma energy is 3.99 eV (3.5 along a, 4.0 along b and 4.4 along c). The plasmon is given for light polarised along c, where the crystal conducts best. That polarisation's ε₁ first rises through zero at 1.36 eV, but with an ε₂ of 13 that is too damped to count as a plasmon. The lowest zero that is sharp, or has little loss, is the plasmon at 7.65 eV. By axis, the lowest plasmons are: none under 8 eV (a zero at 1.84 eV is too damped) along a, 7.83 eV (a zero at 1.19 eV is too damped) along b and 7.65 eV (a zero at 1.36 eV is too damped) along c.", "Up to 8 eV, the mean ε₂ of the transitions between bands has a local peak of 16 at 1.6 eV. For light polarised along c, the ε₂ of the transitions between bands is already over 1 at 0.3 eV, the lowest energy that is looked at, so no onset is given. A clear window, in which it stays under 1 just above the plasmon, is looked for only where the plasmon lies under 5 eV.", "At 633 nm, by axis, ε is 1.1 + 3.5i along a, −9.0 + 16i along b and −4.1 + 14i along c. Depending on the polarisation, it reflects 20% along a, 63% along b and 54% along c, a contrast of 43 points.", "The absorption of a small sphere of it in water has no strong, clear peak between 0.5 and 5 eV, but rises to 83 μm² per μm³ by 5 eV. The sphere's plasmon needs ε₁ near −3.5 and a small ε₂.", "From 1.85 eV to 6.29 eV, ε₁ is negative for one polarisation and positive for another, and that is the widest of several such stretches. But to count as hyperbolic it has to be larger in size than ε₂ in both, and no such range is 0.05 eV wide. Within that stretch it comes nearest at 2.76 eV, where ε is 4.6 + 5.5i along a, −4.8 + 5.2i along b and 1.0 + 8.3i along c."]}, "run_times": {"this_property": ["r²SCAN single point with independent-particle optics (10 atoms, 384 k-points, 192-point k-mesh for the optics, 175 bands, k·p interpolation between the k-points): 2.9 min on 4 vCPUs (AMD EPYC)."]}}